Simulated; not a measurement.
{"material": "amorphous SiO₂/largely crystalline HfO₂ with an oxide layer of 50% Bi and 50% Sc, at 3.6×10¹⁴ cations/cm²", "family": "thinner and thicker dipole layers between amorphous silica and largely crystalline hafnia", "design": {"dopant": "Sc", "codopant": "Bi", "share": 50, "cations": 4}, "added_cations_1e14_per_cm2": {"Bi": 1.81, "Sc": 1.81}, "method": "Learned potentials made this structure. NEP89 quenched the two films, and PET-MAD relaxed them, and then, with every mass set to 25 u, melted the middle of the stack at 5000 K, held it at 3200 K for 4.5 ps, cooled it to 1400 K in 9 ps and then to 100 K, and relaxed it. r²SCAN at 500 eV (PAW, Γ point, dipole correction) then relaxed it for up to 12 steps, towards 0.12 eV/Å. Atoms tagged 0 stayed where the potentials put them, and those tagged 2 moved as one body. The undoped stacks' and crystalline oxides' values were calculated beforehand in the DFT code, with the same PAW files. A threshold shift is the vacuum step of a blank, which is the same stack with a layer of HfO₂, less this stack's. The blank's layer has as many cations as this one. What HSE06 adds to the blank is taken from a blank with eight. No cell was tested for whether bonds still join the silica to the hafnia.", "check_against_measurements": "At this dose the method failed its check. With La, Al and Y, mean shifts from the blank were 0.165 V off, where predicting no shift gives 0.166, though the three came out in the measured order. From the stack with no layer, which wasn't the check's zero, they were 0.05 V off. The measured values were interpolated or scaled from other doses, and the other elements and quantities are unchecked at this one. No measured shift was compared for Bi. Measured with Sc alone, in other stacks: −0.05 V for a whole film of its oxide, with fixed charge taken out (Adachi et al., ECS Transactions 11(4), 157, 2007).", "limits": "There is no silicon channel, gate metal or fixed charge, and the layer was put at the interface by hand. The potentials have no explicit long-range electrostatics. PET-MAD's energies favour large dipoles more than r²SCAN's do, so it probably exaggerates differences between layers. The slab's free faces can set its gap. The melt's height is fixed by an assumed volume for each oxide, which the added thickness mostly repeats.", "note": "This is one small glass. Its step scatters from glass to glass by 0.6 to 1.2 V, depending on the layer, so only the mean of many is a prediction. A state's shares are as the DFT code divides it among the atoms, and another division would give other shares.", "zero_of_the_shifts": "The blank only adds HfO₂ to HfO₂, which should shift nothing, yet its vacuum step lies 0.21 ± 0.05 V from that of the stack with no layer, for an unknown cause. So the zero of these shifts is unsure by about that much, and those from the blank were mostly more negative than the measured ones.", "threshold_shift_of_all_cells_V": {"mean": -0.332, "standard_error": 0.062, "cells": 126, "mean_from_the_stack_with_no_layer": -0.119}, "r2SCAN": {"vacuum_step_hafnia_less_silica_eV": -0.168, "slab_gap_eV": 4.102, "highest_filled_state_shares": {"O": 0.94, "Si": 0.0, "Hf": 0.03, "Sc": 0.03, "Bi": 0.0}, "lowest_empty_state_shares": {"O": 0.21, "Si": 0.02, "Hf": 0.01, "Sc": 0.75, "Bi": 0.0}, "threshold_shift_V": -0.157, "largest_force_left_eV_per_angstrom": 1.947, "dopants": {"Bi": {"effective_coordination_number": 3.47, "oxygen_bond_angstrom": 2.159, "share_of_its_oxygens_on_Si": 0.5, "share_of_its_oxygens_on_Hf": 0.5}, "Sc": {"effective_coordination_number": 3.64, "oxygen_bond_angstrom": 2.004, "share_of_its_oxygens_on_Si": 0.75, "share_of_its_oxygens_on_Hf": 0.5}}, "Si_O_Si_bridges": 41, "oxygens_on_one_Si": 14, "O_O_bonds": 0}, "structure_from_the_learned_potentials": {"cell_angstrom": [10.5, 10.5, 28.0], "elements": "O Si O O O O Si O O O Si O O O Si O O Si O Si O Si O O O Si O Si Si O Si Si O O O O Si O O O O O Si O O O O O Si Si Si Si O O O O O O O O Si O O Si Si Si O O Si O Si O Hf O O O Hf Hf Hf O O O Hf Hf O O O Hf Hf O O Hf O O O O Hf O O Hf Hf Hf O O O O O O Hf O Hf O O O O O Hf O Hf Hf O Hf O Hf O O O O O O Hf O Hf O O O O O Hf Hf O O O O O Sc O O Bi O Sc O Bi O", "tags": "1010111101100101101110101000101111011100001000010010101001000001011011002222222111221221121211111221122211222111212121212121212122112212121112111111111111", "positions_angstrom": [[6.782, 3.395, 13.762], [9.276, 6.598, 8.832], [1.248, 10.246, 10.353], [2.996, 5.014, 5.115], [7.341, 1.964, 11.363], [9.204, 4.291, 17.114], [0.088, 2.432, 17.857], [8.937, 10.43, 10.368], [1.563, 6.036, 6.846], [8.861, 6.746, 10.408], [10.398, 0.363, 11.035], [9.256, 2.443, 7.399], [2.486, 1.594, 8.839], [7.895, 8.981, 12.795], [8.118, 1.306, 7.288], [6.424, 10.09, 10.433], [2.323, 5.285, 13.299], [5.619, 5.34, 8.386], [3.523, 0.79, 11.198], [2.738, 0.332, 9.873], [0.286, 5.362, 15.468], [3.418, 9.474, 7.369], [3.511, 2.907, 12.845], [8.483, 7.932, 8.314], [5.219, 5.209, 12.65], [4.455, 5.193, 5.818], [5.246, 6.572, 5.456], [1.819, 4.564, 6.182], [6.867, 1.954, 12.957], [4.248, 5.209, 7.476], [3.847, 1.31, 12.723], [0.475, 3.4, 10.308], [1.087, 2.963, 13.836], [9.754, 4.386, 10.661], [0.328, 7.123, 8.778], [6.102, 7.296, 11.245], [8.844, 10.125, 13.519], [1.721, 3.787, 11.23], [0.644, 3.569, 8.687], [4.739, 2.2, 7.532], [10.146, 8.079, 6.404], [4.772, 8.794, 6.793], [9.049, 5.518, 11.544], [6.522, 4.073, 7.867], [7.016, 1.912, 6.254], [3.622, 9.763, 8.972], [6.17, 6.789, 7.914], [5.448, 1.208, 13.006], [5.922, 2.996, 6.776], [5.887, 7.631, 6.54], [7.452, 0.787, 10.23], [8.675, 8.676, 6.888], [10.192, 10.424, 12.608], [8.685, 10.321, 6.937], [10.468, 1.938, 10.761], [0.257, 4.085, 6.079], [2.465, 3.141, 6.704], [9.892, 5.96, 12.821], [2.119, 8.528, 7.222], [7.323, 1.287, 8.703], [10.026, 3.853, 7.533], [3.101, 0.407, 6.636], [5.366, 3.873, 5.516], [6.029, 5.713, 11.359], [0.922, 7.451, 7.285], [6.129, 4.948, 13.988], [7.511, 5.052, 11.637], [9.201, 5.213, 7.933], [2.125, 3.745, 12.832], [5.404, 5.168, 9.958], [3.167, 1.871, 7.384], [7.318, 8.254, 6.05], [9.624, 2.356, 21.355], [8.27, 9.359, 22.816], [3.019, 5.855, 22.826], [8.269, 5.855, 22.817], [9.637, 5.854, 21.349], [6.968, 4.103, 22.455], [9.637, 9.357, 21.347], [9.361, 5.822, 19.219], [6.144, 0.588, 17.311], [6.834, 9.143, 18.787], [1.722, 7.605, 22.456], [6.974, 7.606, 22.447], [4.156, 5.846, 19.163], [8.211, 0.619, 20.866], [5.82, 2.358, 22.884], [10.445, 9.576, 17.345], [8.137, 7.541, 18.699], [2.961, 4.098, 20.875], [5.232, 5.223, 15.278], [1.715, 0.607, 22.463], [6.772, 2.32, 19.084], [3.0, 0.53, 13.824], [9.664, 7.626, 17.313], [9.321, 9.351, 19.264], [5.584, 9.094, 17.153], [0.567, 2.356, 22.885], [5.49, 4.103, 21.071], [7.916, 4.091, 18.67], [2.808, 4.289, 18.878], [4.385, 5.856, 21.353], [0.241, 4.103, 21.073], [5.829, 5.861, 22.875], [8.046, 1.058, 13.697], [9.403, 2.467, 19.035], [2.973, 7.608, 20.871], [5.489, 0.61, 21.071], [4.373, 2.357, 21.362], [3.482, 1.136, 16.959], [5.242, 2.347, 17.656], [6.846, 5.865, 18.713], [5.83, 9.354, 22.877], [0.934, 1.116, 18.316], [5.5, 7.607, 21.059], [8.98, 0.426, 17.248], [6.968, 0.608, 22.454], [6.515, 3.852, 17.161], [4.384, 9.357, 21.355], [2.779, 0.423, 18.727], [3.011, 2.358, 22.844], [2.802, 7.549, 18.535], [8.212, 4.097, 20.867], [5.361, 5.636, 17.235], [0.578, 5.859, 22.88], [4.132, 9.394, 18.984], [3.018, 9.359, 22.827], [3.894, 2.33, 19.246], [0.241, 0.61, 21.072], [2.96, 0.619, 20.876], [7.39, 8.007, 14.787], [1.605, 5.948, 19.119], [1.716, 4.103, 22.462], [8.261, 2.358, 22.835], [1.752, 6.985, 16.879], [0.252, 7.606, 21.062], [1.054, 3.751, 18.065], [8.224, 7.608, 20.862], [7.773, 0.485, 18.754], [0.221, 5.823, 17.566], [1.604, 9.208, 18.593], [0.577, 9.353, 22.878], [3.986, 4.068, 17.297], [9.035, 9.287, 14.908], [7.029, 7.55, 16.788], [1.992, 1.151, 15.369], [7.292, 6.109, 14.137], [0.168, 2.259, 16.214], [9.693, 3.625, 14.929], [4.357, 7.476, 17.169], [7.469, 8.543, 10.866], [5.873, 9.116, 15.161], [1.095, 6.695, 14.107], [1.143, 10.045, 15.882]]}, "structure_after_r2SCAN": {"cell_angstrom": [10.5, 10.5, 28.0], "elements": "O Si O O O O Si O O O Si O O O Si O O Si O Si O Si O O O Si O Si Si O Si Si O O O O Si O O O O O Si O O O O O Si Si Si Si O O O O O O O O Si O O Si Si Si O O Si O Si O Hf O O O Hf Hf Hf O O O Hf Hf O O O Hf Hf O O Hf O O O O Hf O O Hf Hf Hf O O O O O O Hf O Hf O O O O O Hf O Hf Hf O Hf O Hf O O O O O O Hf O Hf O O O O O Hf Hf O O O O O Sc O O Bi O Sc O Bi O", "tags": "1010111101100101101110101000101111011100001000010010101001000001011011002222222111221221121211111221122211222111212121212121212122112212121112111111111111", "positions_angstrom": [[6.531, 2.682, 13.765], [9.276, 6.598, 8.832], [1.212, 10.304, 10.293], [2.996, 5.014, 5.115], [7.189, 1.513, 11.378], [8.785, 3.447, 16.551], [-0.409, 1.531, 17.307], [8.934, 10.284, 10.21], [1.563, 6.036, 6.846], [8.743, 6.574, 10.334], [10.317, 0.342, 10.941], [9.256, 2.443, 7.399], [2.486, 1.594, 8.839], [8.009, 8.725, 12.451], [8.118, 1.306, 7.288], [6.418, 9.791, 10.116], [2.194, 4.772, 13.253], [5.619, 5.34, 8.386], [3.604, 0.721, 11.082], [2.718, 0.324, 9.842], [-0.101, 4.688, 15.012], [3.418, 9.474, 7.369], [3.521, 2.405, 13.102], [8.483, 7.932, 8.314], [5.243, 4.395, 12.336], [4.455, 5.193, 5.818], [5.246, 6.572, 5.456], [1.819, 4.564, 6.182], [6.709, 1.305, 12.943], [4.248, 5.209, 7.476], [3.781, 0.83, 12.679], [0.57, 3.292, 10.324], [0.963, 2.386, 13.544], [10.272, 4.547, 10.964], [0.328, 7.123, 8.778], [6.48, 6.821, 11.98], [8.864, 9.72, 13.374], [1.941, 3.198, 11.13], [0.644, 3.569, 8.687], [4.739, 2.2, 7.532], [10.146, 8.079, 6.404], [4.772, 8.794, 6.793], [9.019, 5.409, 11.546], [6.522, 4.073, 7.867], [7.016, 1.912, 6.254], [3.622, 9.763, 8.972], [6.17, 6.789, 7.914], [5.338, 0.495, 13.007], [5.922, 2.996, 6.776], [5.887, 7.631, 6.54], [7.42, 0.526, 10.117], [8.675, 8.676, 6.888], [10.143, 10.317, 12.493], [8.685, 10.321, 6.937], [10.22, 1.941, 10.666], [0.257, 4.085, 6.079], [2.465, 3.141, 6.704], [9.282, 6.236, 12.873], [2.119, 8.528, 7.222], [7.323, 1.287, 8.703], [10.026, 3.853, 7.533], [3.101, 0.407, 6.636], [5.366, 3.873, 5.516], [6.195, 5.278, 11.413], [0.922, 7.451, 7.285], [5.886, 4.21, 13.831], [7.659, 4.518, 11.311], [9.201, 5.213, 7.933], [2.137, 3.242, 12.8], [5.473, 5.354, 9.952], [3.167, 1.871, 7.384], [7.318, 8.254, 6.05], [9.155, 1.513, 20.803], [7.8, 8.517, 22.264], [2.55, 5.013, 22.273], [7.8, 5.013, 22.265], [9.168, 5.012, 20.796], [6.499, 3.26, 21.902], [9.168, 8.514, 20.794], [8.922, 4.966, 18.661], [5.769, -0.241, 16.651], [6.41, 8.319, 18.173], [1.253, 6.763, 21.903], [6.505, 6.764, 21.894], [3.732, 4.98, 18.616], [7.742, -0.223, 20.313], [5.35, 1.515, 22.331], [10.049, 8.835, 16.743], [7.799, 6.781, 18.104], [2.492, 3.256, 20.322], [4.758, 4.619, 14.843], [1.246, -0.235, 21.91], [6.313, 1.478, 18.532], [2.787, -0.118, 13.447], [9.48, 6.816, 16.846], [8.896, 8.555, 18.677], [5.473, 8.248, 16.272], [0.098, 1.513, 22.333], [5.021, 3.261, 20.518], [7.49, 3.277, 18.108], [2.346, 3.414, 18.312], [3.916, 5.014, 20.801], [-0.228, 3.261, 20.52], [5.36, 5.018, 22.323], [7.927, 0.534, 13.698], [8.959, 1.664, 18.53], [2.504, 6.765, 20.319], [5.02, -0.233, 20.518], [3.904, 1.515, 20.81], [3.085, 0.31, 16.466], [4.814, 1.485, 17.114], [6.48, 5.114, 18.045], [5.361, 8.512, 22.324], [0.489, 0.246, 17.787], [5.031, 6.765, 20.507], [8.625, -0.219, 16.78], [6.499, -0.234, 21.902], [6.049, 3.041, 16.639], [3.915, 8.515, 20.802], [2.347, -0.445, 18.211], [2.542, 1.516, 22.291], [2.506, 6.78, 18.048], [7.743, 3.254, 20.314], [4.875, 4.786, 16.802], [0.109, 5.017, 22.327], [3.637, 8.558, 18.646], [2.549, 8.516, 22.275], [3.452, 1.483, 18.706], [-0.228, -0.232, 20.519], [2.491, -0.223, 20.324], [7.497, 7.181, 14.068], [1.227, 5.134, 18.538], [1.247, 3.26, 21.909], [7.792, 1.515, 22.282], [1.607, 6.047, 16.309], [-0.217, 6.764, 20.51], [0.588, 2.854, 17.565], [7.755, 6.766, 20.309], [7.33, -0.347, 18.218], [-0.185, 4.966, 17.082], [1.212, 8.33, 17.975], [0.108, 8.511, 22.326], [3.529, 3.18, 16.744], [9.041, 8.699, 14.606], [7.047, 7.002, 16.129], [1.636, 0.464, 14.909], [7.13, 5.208, 14.038], [-0.241, 1.44, 15.658], [9.397, 2.94, 14.416], [4.158, 6.783, 16.716], [7.338, 8.239, 10.689], [5.829, 8.144, 14.323], [1.102, 6.258, 14.214], [0.974, 9.25, 15.433]]}, "run_times": ["melt and quench of 2 cells with the learned potential PET-MAD, 64 runs (154 atoms): 2,175 to 4,203 s each on 4 vCPUs (AMD EPYC, Intel Xeon).", "r²SCAN relaxation, 128 runs (154 atoms): 75 to 1,168 s each on 16 vCPUs (AMD EPYC, Intel Xeon).", "HSE06 single point, 4 runs (154 atoms): 345 to 671 s each on 16 vCPUs (AMD EPYC, Intel Xeon)."]}